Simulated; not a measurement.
{"formula": "Co2Pd6Cu", "space_group": "P-6m2", "property": "orbital make-up of the electronic states", "method": {"name": "r²SCAN, with Löwdin's projections of the states", "program": "our DFT code", "known_error": "In our tests on 61 crystals, our DFT code and VASP agreed within 0.05 eV on a centre and 1 point on a share nine times in ten, but another choice of orbitals often changes a share by 10 to 60% of itself, and typically moves a centre by 0.1 eV, or by 0.3 for an early metal's d and 0.7 for a metal's p."}, "notes": ["Our DFT code projects the states on free atoms' orbitals, made orthogonal by Löwdin's method, and our own script averages over energy, so counts and shares are approximate.", "A shell's centre is the mean energy of the middle 80% of its filled states, over all its element's atoms, and its marks are the means around their 10% and 90% points. Its count includes its share of the bonds, so a formally empty shell has one too.", "Energies are from the Fermi level, and states are counted down to −12 eV. A shell may have gaps between its marks, so its centre is a mean and needn't be a level. Weight in a distant band can pull a mark far out, and the centre too.", "Densities of states are of both spins, and are converged to about 5%, except beside narrow peaks and in dips. Those at the Fermi level are averaged over about 0.1 eV, so beside a steep edge they take in its tail.", "The rest of the states lies in shells that aren't named, such as most elements' outer s, or in no orbital, as between the atoms. Most metals' empty p shells aren't projected on, so their neighbours' counts and shares take in part of that weight.", "The remaining notes are on the crystal's structure and ground state.", "r²SCAN puts the magnetic metals Cr, Fe and Co too low in energy beside many of their compounds, so one that has been made can seem unstable, most of all where that element is among its competing phases.", "r²SCAN can give a metal moments that are too large, or that the real one lacks, and can choose the wrong order."], "structure": {"cell": {"a": 2.703, "c": 19.969}, "sites": [["Co", "2g", 0, 0, 0.3284], ["Pd", "2g", 0, 0, 0.1058], ["Pd", "2h", "1/3", "2/3", 0.2245], ["Pd", "2h", "1/3", "2/3", 0.4323], ["Cu", "1c", "1/3", "2/3", 0]], "relaxed_in": "r²SCAN", "starting_structure": "a calculated one from the Alexandria database"}, "values": {"filled_shells": {"Co 3d": {"electrons_per_atom": 7.6, "centre_eV": -2.92, "lower_mark_eV": -5.0, "upper_mark_eV": -0.8}, "Pd 4d": {"electrons_per_atom": 9.3, "centre_eV": -2.87, "lower_mark_eV": -5.0, "upper_mark_eV": -0.8}, "Cu 3d": {"electrons_per_atom": 9.8, "centre_eV": -2.07, "lower_mark_eV": -3.7, "upper_mark_eV": -0.8}}, "states_at_the_fermi_level_per_eV_per_atom": 0.84, "mean_states_per_eV_per_atom_in_ranges_from_the_fermi_level": {"−1.5 to 0 eV": 1.47, "−0.3 to 0 eV": 0.95, "0 to 0.3 eV": 0.75, "0 to 1.5 eV": 0.64}, "shares_at_the_fermi_level_percent": {"Pd 4d": 52, "Co 3d": 34, "Cu 3d": 2, "the rest": 12}, "states_at_the_fermi_level_per_eV_per_atom_of_its_element": {"Co 3d": 1.27, "Pd 4d": 0.65, "Cu 3d": 0.16}}, "ground_state": {"method": "r²SCAN", "program": "our DFT code", "energy_above_hull_meV_per_atom": 74, "magnetic_order": "antiferromagnetic"}, "notes_on_the_results": {"notes": ["Within 1.5 eV of the Fermi level the density of states, per eV and atom and averaged over about 0.1 eV, is highest (2.01) at the lower end of that range. Within 1.5 eV of the Fermi level it is lowest (0.31) at the upper end of that range."]}, "run_times": {"this_property": ["Our DFT code, r²SCAN single point with density of states (9 atoms, 675 k-points, 3,136-point k-mesh for the density of states, spin-polarised): 3.8 min on 16 vCPUs (Intel Xeon)."]}}